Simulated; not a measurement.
{"formula": "BaBi2US6", "space_group": "R-3", "property": "effective masses", "method": {"name": "r²SCAN+rVV10 without spin–orbit coupling or phonons, as the bare bands' conductivity masses, averaged over each edge's carriers at 300 K", "program": "The DFT code and BoltzTraP2 26.3.1"}, "notes": ["A carrier's mass is the harmonic mean over directions.", "The distance to the next band is the least at one k-point, among the states within 0.1 eV of the edge.", "The masses are averaged over magnetic domains.", "A density-of-states mass is that of one band with both spins which would hold as many carriers.", "The moments are held in their order, which a real crystal may have lost at 300 K. Another order, even of nearly the same energy, can halve or double a heavy mass.", "In reality an actinide's 5f bands are much changed by spin–orbit coupling and by correlation, which are left out, so the figures for any edge that is made of them are only a rough guide.", "Coordinates of k are in the reciprocal axes of the conventional cell.", "The remaining notes are on the crystal's structure and ground state.", "A partly filled 5f shell has several states in r²SCAN, and a calculation can end in one that is up to 0.1 eV per atom above the lowest, with another gap and another ranking of the magnetic orders.", "The ground state's moments on uranium are the spins alone, without the orbital moments that spin–orbit coupling brings. The real moments on uranium, and their order, may be quite different, or they may vanish.", "r²SCAN puts the filled 5f levels of uranium too high and the empty ones too low, so the real gap may be much wider than r²SCAN's.", "With spin–orbit coupling a gap in r²SCAN+rVV10 is usually too narrow, so it needn't be nearer the real one than the gap without.", "r²SCAN+rVV10 can choose the wrong magnetic order, or give one to a crystal that really has none."], "caution": "Some of these results are doubtful; see the notes after them.", "values": {"electron_mass_mₑ": 14, "electron_masses_by_direction_mₑ": {"in the ab plane": 17, "along c": 11}, "electron_density_of_states_mass_mₑ": 6.9, "effective_density_of_conduction_states_at_300_K_per_cm3": 4.6e+20, "conduction_bottom_at": "zone-boundary point k = (0, 0.5, 1)", "distance_to_the_next_conduction_band_of_its_spin_eV": 0.27, "distance_to_the_conduction_bottom_of_the_other_spin_eV": 0.61, "hole_mass_mₑ": 3.5, "hole_masses_by_direction_mₑ": {"in the ab plane": 5.6, "along c": 2.0}, "hole_density_of_states_mass_mₑ": 5.3, "effective_density_of_valence_states_at_300_K_per_cm3": 3.1e+20, "valence_top_at": "Γ", "distance_to_the_next_valence_band_of_its_spin_eV": 0.06, "distance_to_the_valence_top_of_the_other_spin_eV": 0.88}, "structure": {"cell": {"a": 7.489, "c": 19.412}, "sites": [["Ba", "3a", 0, 0, 0], ["Bi", "6c", 0, 0, 0.3184], ["U", "3b", 0, 0, 0.5], ["S", "18f", 0.0007, 0.278, 0.4101]], "relaxed_in": "r²SCAN+rVV10", "starting_structure": "a calculated one from the Alexandria database"}, "ground_state": {"method": "r²SCAN+rVV10", "program": "dft", "energy_above_hull_meV_per_atom": 132, "magnetic_order": "ferromagnetic", "kind_of_order_is_decided_in_this_method": false}, "notes_on_the_results": {"notes": ["HSE06 puts the conduction bottom at zone-boundary point k = (0.5, 0, 0.5), so the electrons' masses may differ from these.", "The gap of these bands, 0.76 eV, is well under HSE06's, 2.37, so their edges may be other states than the real ones, or have other shapes.", "The remaining notes are on the crystal's structure and ground state.", "A distortion to a lower symmetry strains the crystal by up to 0.9% and shifts atoms by up to 0.04 Å, which is averaged out in the structure that is given."], "on_the_method": {"known_error": "We have no test on magnets or on bands as narrow as its electrons' and holes', whose masses depend strongly on the functional, and whose real carriers often hop as small polarons."}}, "run_times": {"this_property": ["r²SCAN+rVV10 single point with band energies, 5 runs (10 atoms, 5×5×5 k-mesh, spin-polarised): from 24 s (bands at 269 k-points) to 78 s (bands at 320 k-points) on 16 vCPUs, summing to 4.0 min.", "BoltzTraP2, band interpolation and Boltzmann transport (10 atoms, 5 bands, 631 irreducible k-points): 11 s on 4 vCPUs (AMD EPYC).", "Together these used 65 vCPU-minutes."]}}